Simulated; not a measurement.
{"formula": "Zn4Si2O7(OH)2·H2O", "space_group": "Imm2", "property": "the elastic constants, and the bulk, shear and Young's moduli", "method": {"name": "small strains, starting from the crystal as relaxed in PBE+D3", "program": "our DFT code", "run_in": "PBE+D3", "as_run": ["Our DFT code strained the relaxed crystal, in PBE+D3."], "in_general": "The cell is strained slightly along each independent direction, its atoms are relaxed, and the elastic constants are read from the stresses, in the ground state's own method and magnetic order. The moduli are Hill's means for a dense polycrystal at 0 K. They say how a perfect crystal gives at first, and nothing of when it yields or breaks. Our DFT code, VASP or ABINIT gives the forces and stresses, and our own scripts fit the constants to them. Outside our DFT code they also relax the atoms, and they correct VASP's stress for its cutoff."}, "notes": ["Our DFT code strained the relaxed crystal, in PBE+D3."], "caution": "Some of these results are doubtful; see the notes after them.", "structure": {"cell": {"a": 8.458, "b": 10.8, "c": 5.112}, "sites": [["Zn", "8e", 0.2041, 0.1612, 0], ["H", "4c", 0.3798, 0, 0.1757], ["H", "4c", 0.411, 0, 0.649], ["Si", "4d", 0, 0.146, 0.5069], ["O", "2a", 0, 0, 0.5969], ["O", "2b", 0, 0.5, 0.0264], ["O", "4c", 0.3083, 0, 0.0257], ["O", "4d", 0, 0.1639, 0.1901], ["O", "8e", 0.1608, 0.2054, 0.6336]], "relaxed_in": "PBE+D3", "starting_structure": "a measured one from the Crystallography Open Database"}, "values": {"bulk_modulus_in_GPa": null, "shear_modulus_in_GPa": null, "Young's_modulus_in_GPa": null}, "notes_on_the_results": {"notes": ["Stiffness: a strain of about 1% moves atoms by up to 0.49 Å, too far for the stresses to be taken as linear in it, so there are no reliable elastic constants. The crystal is very soft along that motion, or unstable. Atoms of the site H1 move furthest, one of them roughly along [10−2], under the strain ε₂ = −1%, ε₅ = +1.5% (x along a and y in the plane of a and b).", "A linear fit to the stresses all the same gives, in GPa, C₁₁ = 108, C₁₂ = 71.2, C₁₃ = 51.1, C₂₂ = 136, C₂₃ = 49.8, C₃₃ = 110, C₄₄ = 15.6, C₅₅ = 5.3, C₆₆ = 20.7 (atoms relaxed under strains of about 1%, x along a and y in the plane of a and b). Hill's mean of those gives a bulk modulus of 76.7 GPa and a shear modulus of 16.9 GPa. These numbers may be far off, and don't count as results."]}, "run_times": {"this_calculation": ["Our DFT code, PBE+D3 relaxation in a fixed cell for the elastic constants, 6 runs (20 atoms, 96 k-points): from 23 s (7 steps) to 80 s (18 steps) on 16 vCPUs, summing to 4.4 min."]}}